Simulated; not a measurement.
{"material": "amorphous Ta₀.₉Sn₀.₁O₂.₄₅ on 4H-SiC", "family": "amorphous insulators on GaN and silicon carbide", "design": {"channel": "4H-SiC", "host": "Ta", "guest": "Sn", "share": 0.1, "nitrogen": 0}, "what": "one periodic stack of amorphous Ta₀.₉Sn₀.₁O₂.₄₅ and 4H-SiC(0001), with two interfaces", "formula": "Sn3Ta24C120H24O78Si120", "method": "Quenched from the melt with the learned potential PET-MAD, and partly relaxed in r²SCAN with the channel's inner planes held. The barriers use this stack's line-up, HSE06 edges for the channel, and dielectric-dependent PBE0 edges for the vibrating glass. The channel is two mirrored halves, whose backs are capped with hydrogen and face each other across a gap.", "check_against_measurements": {"summary": "Barriers for holes were compared with 18 photoemission values from three groups, mostly of simple oxides on GaN. A change of insulator within one group's values was 0.63 eV off, against 1.03 eV for predicting no change, but among the metal oxides alone it was hardly better than predicting no change. Barriers for electrons failed the same check (1.6 eV off, no better than no change), and oxynitrides, the interface's own dipole and the other properties are unchecked.", "properties": {"barrier for holes": {"bar": "missed, with an error in a change of 0.63 eV, where 0.5 was allowed and predicting no change gives 1.03", "least_change_taken_as_resolved": "0.65 eV"}}, "failed": {"barrier for electrons": "an error in a change of 1.63 eV, against a bar of 0.50 and 1.60 for predicting no change"}}, "known_limit": "Against 12 measured cases on GaN and SiC, ten of this method's conduction edges were within about 0.8 eV, as often high as low. MgO's was about 3 eV too low, and that of an oxide of Al and Ti 1.5 eV too high. So a change in the barrier for electrons between insulators was no better than predicting none.", "caveats": ["By our own rule, a cell is partly crystallised if its cations' strongest Bragg peak is over half a perfect crystal's. Glassy ones have 0.15 to 0.4 of it, and some lie between.", "The hybrid's gaps of these glasses can miss those of real films by about 2 eV either way. Silica's is 9.9 eV against a measured 8.9 (Afanas'ev and Stesmans, 2000), and MgO's barriers on GaN are 2.3 eV for holes and 0.1 for electrons, against a measured 1.2 and 2.8 (Supardan and colleagues, 2019)."], "quench_ps": 13.8, "partly_crystallised": false, "strongest_bragg_peak_of_the_cations": 0.368, "barriers_ev": {"electrons": 0.183, "holes": 2.338}, "r2scan_gap_at_one_k_point_ev": 2.232, "largest_force_left_ev_angstrom": 0.508, "structure_from_learned_potential": {"lattice_angstrom": [[9.228, 5.328, 0.0], [-9.228, 5.328, 0.0], [0.0, 0.0, 45.278]], "sites_fractional": [["Si", 0.9977, 0.4988, 0.6045], ["Si", 0.1673, 0.8309, 0.6069], ["Si", 0.9998, 0.0009, 0.607], ["Si", 0.1698, 0.3393, 0.606], ["Si", 0.335, 0.6685, 0.6031], ["Si", 0.3359, 0.1662, 0.6057], ["Si", 0.4964, 0.5013, 0.6047], ["Si", 0.6671, 0.832, 0.6047], ["Si", 0.5014, 0.002, 0.6053], ["Si", 0.6669, 0.3324, 0.6058], ["Si", 0.8275, 0.6617, 0.6044], ["Si", 0.833, 0.1636, 0.6065], ["C", 0.1656, 0.666, 0.5913], ["C", 0.3321, 0.9976, 0.5916], ["C", 0.1679, 0.1684, 0.5931], ["C", 0.333, 0.501, 0.59], ["C", 0.5024, 0.8362, 0.5912], ["C", 0.5012, 0.335, 0.5919], ["C", 0.6643, 0.6657, 0.5905], ["C", 0.8339, 0.9991, 0.5915], ["C", 0.6683, 0.1676, 0.5917], ["C", 0.8313, 0.4979, 0.5907], ["C", 0.9995, 0.832, 0.5932], ["C", 0.9995, 0.3319, 0.5922], ["Si", 0.1662, 0.6668, 0.5496], ["Si", 0.3327, 0.9993, 0.55], ["Si", 0.1667, 0.167, 0.5505], ["Si", 0.3331, 0.4997, 0.5491], ["Si", 0.5008, 0.8343, 0.5496], ["Si", 0.5003, 0.3336, 0.55], ["Si", 0.6662, 0.6665, 0.5493], ["Si", 0.8335, 1.0, 0.5499], ["Si", 0.6671, 0.167, 0.55], ["Si", 0.8325, 0.4992, 0.5494], ["Si", 0.0002, 0.8334, 0.5505], ["Si", 0.9997, 0.3327, 0.5501], ["C", 0.1667, 0.5, 0.5359], ["C", 0.3333, 0.8333, 0.5359], ["C", 0.1667, 1.0, 0.5359], ["C", 0.3333, 0.3333, 0.5359], ["C", 0.5, 0.6667, 0.5359], ["C", 0.5, 0.1667, 0.5359], ["C", 0.6667, 0.5, 0.5359], ["C", 0.8333, 0.8333, 0.5359], ["C", 0.6667, 1.0, 0.5359], ["C", 0.8333, 0.3333, 0.5359], ["C", 0.0, 0.6667, 0.5359], ["C", 0.0, 0.1667, 0.5359], ["Si", 0.1667, 0.5, 0.494], ["Si", 0.3333, 0.8333, 0.494], ["Si", 0.1667, 1.0, 0.494], ["Si", 0.3333, 0.3333, 0.494], ["Si", 0.5, 0.6667, 0.494], ["Si", 0.5, 0.1667, 0.494], ["Si", 0.6667, 0.5, 0.494], ["Si", 0.8333, 0.8333, 0.494], ["Si", 0.6667, 1.0, 0.494], ["Si", 0.8333, 0.3333, 0.494], ["Si", 0.0, 0.6667, 0.494], ["Si", 0.0, 0.1667, 0.494], ["C", 0.1667, 0.6667, 0.4801], ["C", 0.3333, 0.0, 0.4801], ["C", 0.1667, 0.1667, 0.4801], ["C", 0.3333, 0.5, 0.4801], ["C", 0.5, 0.8333, 0.4801], ["C", 0.5, 0.3333, 0.4801], ["C", 0.6667, 0.6667, 0.4801], ["C", 0.8333, 0.0, 0.4801], ["C", 0.6667, 0.1667, 0.4801], ["C", 0.8333, 0.5, 0.4801], ["C", 0.0, 0.8333, 0.4801], ["C", 0.0, 0.3333, 0.4801], ["Si", 0.1667, 0.6667, 0.4384], ["Si", 0.3333, 0.0, 0.4384], ["Si", 0.1667, 0.1667, 0.4384], ["Si", 0.3333, 0.5, 0.4384], ["Si", 0.5, 0.8333, 0.4384], ["Si", 0.5, 0.3333, 0.4384], ["Si", 0.6667, 0.6667, 0.4384], ["Si", 0.8333, 0.0, 0.4384], ["Si", 0.6667, 0.1667, 0.4384], ["Si", 0.8333, 0.5, 0.4384], ["Si", 0.0, 0.8333, 0.4384], ["Si", 0.0, 0.3333, 0.4384], ["C", 1.0, 0.5, 0.4246], ["C", 0.1667, 0.8333, 0.4246], ["C", 0.0, 0.0, 0.4246], ["C", 0.1667, 0.3333, 0.4246], ["C", 0.3333, 0.6667, 0.4246], ["C", 0.3333, 0.1667, 0.4246], ["C", 0.5, 0.5, 0.4246], ["C", 0.6667, 0.8333, 0.4246], ["C", 0.5, 1.0, 0.4246], ["C", 0.6667, 0.3333, 0.4246], ["C", 0.8333, 0.6667, 0.4246], ["C", 0.8333, 0.1667, 0.4246], ["Si", 1.0, 0.5, 0.3828], ["Si", 0.1667, 0.8333, 0.3828], ["Si", 0.0, 0.0, 0.3828], ["Si", 0.1667, 0.3333, 0.3828], ["Si", 0.3333, 0.6667, 0.3828], ["Si", 0.3333, 0.1667, 0.3828], ["Si", 0.5, 0.5, 0.3828], ["Si", 0.6667, 0.8333, 0.3828], ["Si", 0.5, 1.0, 0.3828], ["Si", 0.6667, 0.3333, 0.3828], ["Si", 0.8333, 0.6667, 0.3828], ["Si", 0.8333, 0.1667, 0.3828], ["C", 0.1667, 0.6667, 0.3689], ["C", 0.3333, 0.0, 0.3689], ["C", 0.1667, 0.1667, 0.3689], ["C", 0.3333, 0.5, 0.3689], ["C", 0.5, 0.8333, 0.3689], ["C", 0.5, 0.3333, 0.3689], ["C", 0.6667, 0.6667, 0.3689], ["C", 0.8333, 0.0, 0.3689], ["C", 0.6667, 0.1667, 0.3689], ["C", 0.8333, 0.5, 0.3689], ["C", 0.0, 0.8333, 0.3689], ["C", 0.0, 0.3333, 0.3689], ["H", 0.1667, 0.6667, 0.3453], ["H", 0.3333, 0.0, 0.3453], ["H", 0.1667, 0.1667, 0.3453], ["H", 0.3333, 0.5, 0.3453], ["H", 0.5, 0.8333, 0.3453], ["H", 0.5, 0.3333, 0.3453], ["H", 0.6667, 0.6667, 0.3453], ["H", 0.8333, 0.0, 0.3453], ["H", 0.6667, 0.1667, 0.3453], ["H", 0.8333, 0.5, 0.3453], ["H", 0.0, 0.8333, 0.3453], ["H", 0.0, 0.3333, 0.3453], ["Si", 0.9957, 0.5038, 0.999], ["Si", 0.1687, 0.8374, 0.9992], ["Si", 0.9992, 0.0047, 0.9991], ["Si", 0.1675, 0.3335, 0.9998], ["Si", 0.3289, 0.6655, 0.0014], ["Si", 0.3313, 0.1675, 0.0003], ["Si", 0.5, 0.5062, 0.0007], ["Si", 0.6674, 0.8372, 0.001], ["Si", 0.4971, 0.0048, 0.0005], ["Si", 0.6674, 0.3374, 0.9992], ["Si", 0.8302, 0.6686, 0.0005], ["Si", 0.831, 0.1664, 0.9998], ["C", 0.1637, 0.6683, 0.0136], ["C", 0.3316, 0.0026, 0.0149], ["C", 0.1657, 0.1676, 0.0142], ["C", 0.3315, 0.5007, 0.0144], ["C", 0.498, 0.8353, 0.0132], ["C", 0.4991, 0.3361, 0.0129], ["C", 0.6664, 0.6706, 0.0149], ["C", 0.8332, 0.0022, 0.0145], ["C", 0.6664, 0.1701, 0.0136], ["C", 0.8315, 0.503, 0.0143], ["C", 0.9995, 0.8361, 0.0125], ["C", 0.9994, 0.3363, 0.0123], ["Si", 0.1657, 0.6669, 0.0554], ["Si", 0.3328, 0.0005, 0.0558], ["Si", 0.1663, 0.1665, 0.0556], ["Si", 0.3328, 0.4997, 0.0558], ["Si", 0.4997, 0.8338, 0.0555], ["Si", 0.4999, 0.3336, 0.0552], ["Si", 0.6669, 0.6674, 0.056], ["Si", 0.8336, 0.0004, 0.0557], ["Si", 0.6668, 0.1675, 0.0553], ["Si", 0.8331, 0.5005, 0.0556], ["Si", 0.0001, 0.834, 0.0549], ["Si", 0.9999, 0.3339, 0.0549], ["C", 0.1667, 0.5, 0.0694], ["C", 0.3333, 0.8333, 0.0694], ["C", 0.1667, 1.0, 0.0694], ["C", 0.3333, 0.3333, 0.0694], ["C", 0.5, 0.6667, 0.0694], ["C", 0.5, 0.1667, 0.0694], ["C", 0.6667, 0.5, 0.0694], ["C", 0.8333, 0.8333, 0.0694], ["C", 0.6667, 1.0, 0.0694], ["C", 0.8333, 0.3333, 0.0694], ["C", 0.0, 0.6667, 0.0694], ["C", 0.0, 0.1667, 0.0694], ["Si", 0.1667, 0.5, 0.1112], ["Si", 0.3333, 0.8333, 0.1112], ["Si", 0.1667, 1.0, 0.1112], ["Si", 0.3333, 0.3333, 0.1112], ["Si", 0.5, 0.6667, 0.1112], ["Si", 0.5, 0.1667, 0.1112], ["Si", 0.6667, 0.5, 0.1112], ["Si", 0.8333, 0.8333, 0.1112], ["Si", 0.6667, 1.0, 0.1112], ["Si", 0.8333, 0.3333, 0.1112], ["Si", 0.0, 0.6667, 0.1112], ["Si", 0.0, 0.1667, 0.1112], ["C", 0.1667, 0.6667, 0.1251], ["C", 0.3333, 0.0, 0.1251], ["C", 0.1667, 0.1667, 0.1251], ["C", 0.3333, 0.5, 0.1251], ["C", 0.5, 0.8333, 0.1251], ["C", 0.5, 0.3333, 0.1251], ["C", 0.6667, 0.6667, 0.1251], ["C", 0.8333, 0.0, 0.1251], ["C", 0.6667, 0.1667, 0.1251], ["C", 0.8333, 0.5, 0.1251], ["C", 0.0, 0.8333, 0.1251], ["C", 0.0, 0.3333, 0.1251], ["Si", 0.1667, 0.6667, 0.1668], ["Si", 0.3333, 0.0, 0.1668], ["Si", 0.1667, 0.1667, 0.1668], ["Si", 0.3333, 0.5, 0.1668], ["Si", 0.5, 0.8333, 0.1668], ["Si", 0.5, 0.3333, 0.1668], ["Si", 0.6667, 0.6667, 0.1668], ["Si", 0.8333, 0.0, 0.1668], ["Si", 0.6667, 0.1667, 0.1668], ["Si", 0.8333, 0.5, 0.1668], ["Si", 0.0, 0.8333, 0.1668], ["Si", 0.0, 0.3333, 0.1668], ["C", 1.0, 0.5, 0.1806], ["C", 0.1667, 0.8333, 0.1806], ["C", 0.0, 0.0, 0.1806], ["C", 0.1667, 0.3333, 0.1806], ["C", 0.3333, 0.6667, 0.1806], ["C", 0.3333, 0.1667, 0.1806], ["C", 0.5, 0.5, 0.1806], ["C", 0.6667, 0.8333, 0.1806], ["C", 0.5, 1.0, 0.1806], ["C", 0.6667, 0.3333, 0.1806], ["C", 0.8333, 0.6667, 0.1806], ["C", 0.8333, 0.1667, 0.1806], ["Si", 1.0, 0.5, 0.2224], ["Si", 0.1667, 0.8333, 0.2224], ["Si", 0.0, 0.0, 0.2224], ["Si", 0.1667, 0.3333, 0.2224], ["Si", 0.3333, 0.6667, 0.2224], ["Si", 0.3333, 0.1667, 0.2224], ["Si", 0.5, 0.5, 0.2224], ["Si", 0.6667, 0.8333, 0.2224], ["Si", 0.5, 1.0, 0.2224], ["Si", 0.6667, 0.3333, 0.2224], ["Si", 0.8333, 0.6667, 0.2224], ["Si", 0.8333, 0.1667, 0.2224], ["C", 0.1667, 0.6667, 0.2364], ["C", 0.3333, 0.0, 0.2364], ["C", 0.1667, 0.1667, 0.2364], ["C", 0.3333, 0.5, 0.2364], ["C", 0.5, 0.8333, 0.2364], ["C", 0.5, 0.3333, 0.2364], ["C", 0.6667, 0.6667, 0.2364], ["C", 0.8333, 0.0, 0.2364], ["C", 0.6667, 0.1667, 0.2364], ["C", 0.8333, 0.5, 0.2364], ["C", 0.0, 0.8333, 0.2364], ["C", 0.0, 0.3333, 0.2364], ["H", 0.1667, 0.6667, 0.26], ["H", 0.3333, 0.0, 0.26], ["H", 0.1667, 0.1667, 0.26], ["H", 0.3333, 0.5, 0.26], ["H", 0.5, 0.8333, 0.26], ["H", 0.5, 0.3333, 0.26], ["H", 0.6667, 0.6667, 0.26], ["H", 0.8333, 0.0, 0.26], ["H", 0.6667, 0.1667, 0.26], ["H", 0.8333, 0.5, 0.26], ["H", 0.0, 0.8333, 0.26], ["H", 0.0, 0.3333, 0.26], ["O", 0.6238, 0.1852, 0.6988], ["O", 0.1238, 0.7215, 0.7968], ["O", 0.5024, 0.6305, 0.7922], ["O", 0.3146, 0.6487, 0.9652], ["Ta", 0.5997, 0.8039, 0.8228], ["O", 0.767, 0.1489, 0.7532], ["Ta", 0.3052, 0.5305, 0.669], ["Ta", 0.8274, 0.0176, 0.9342], ["O", 0.8896, 0.9085, 0.7463], ["O", 0.009, 0.1141, 0.8332], ["O", 0.7965, 0.8078, 0.6879], ["O", 0.6746, 0.8231, 0.6412], ["O", 0.1811, 0.324, 0.964], ["O", 0.0784, 0.9608, 0.7864], ["O", 0.8235, 0.1455, 0.9641], ["O", 0.7957, 0.631, 0.64], ["Ta", 0.1804, 0.193, 0.9334], ["Ta", 0.993, 0.5332, 0.8776], ["Ta", 0.7502, 0.2895, 0.7328], ["Ta", 0.4653, 0.1985, 0.7841], ["O", 0.6922, 0.922, 0.7877], ["O", 0.0025, 0.1467, 0.9143], ["O", 0.7941, 0.8356, 0.9171], ["O", 0.5666, 0.7885, 0.7369], ["Ta", 0.2633, 0.8379, 0.828], ["O", 0.3688, 0.0147, 0.8005], ["Ta", 0.4393, 0.4758, 0.8769], ["Ta", 0.7448, 0.9577, 0.7457], ["O", 0.6824, 0.0134, 0.9108], ["O", 0.1465, 0.6607, 0.854], ["Sn", 0.9828, 0.9186, 0.8249], ["O", 0.358, 0.165, 0.641], ["O", 0.8793, 0.389, 0.6988], ["Ta", 0.5688, 0.0386, 0.88], ["Sn", 0.0762, 0.5459, 0.7765], ["O", 0.4786, 0.6315, 0.9116], ["O", 0.1886, 0.3734, 0.6417], ["O", 0.0874, 0.3948, 0.8004], ["O", 0.6548, 0.2523, 0.8029], ["O", 0.8126, 0.6604, 0.9637], ["O", 0.9714, 0.6703, 0.6845], ["O", 0.3214, 0.157, 0.9636], ["O", 0.1124, 0.1026, 0.7152], ["O", 0.4895, 0.1113, 0.9099], ["Ta", 0.6625, 0.6652, 0.9375], ["O", 0.2709, 0.3913, 0.8527], ["O", 0.5084, 0.0184, 0.6413], ["O", 0.7872, 0.0379, 0.706], ["O", 0.6393, 0.9415, 0.8528], ["O", 0.4879, 0.5163, 0.6409], ["Ta", 0.8406, 0.4834, 0.6693], ["O", 0.9993, 0.0229, 0.963], ["O", 0.9673, 0.6413, 0.9072], ["O", 0.83, 0.1509, 0.6425], ["O", 0.7787, 0.7902, 0.827], ["O", 0.6761, 0.5249, 0.9161], ["O", 0.9797, 0.498, 0.6403], ["O", 0.8951, 0.4525, 0.7556], ["Ta", 0.6541, 0.3531, 0.8371], ["O", 0.9958, 0.003, 0.643], ["Ta", 0.4346, 0.6116, 0.7554], ["O", 0.421, 0.2643, 0.6926], ["O", 0.5877, 0.2859, 0.7496], ["O", 0.2261, 0.6418, 0.6889], ["O", 0.6631, 0.2144, 0.8601], ["O", 0.1356, 0.9058, 0.8442], ["O", 0.6839, 0.3532, 0.9634], ["O", 0.4179, 0.4345, 0.7449], ["O", 0.1732, 0.8215, 0.6433], ["O", 0.4831, 0.014, 0.9651], ["O", 0.8397, 0.5031, 0.8466], ["O", 0.6866, 0.5036, 0.6893], ["Ta", 0.8282, 0.4845, 0.9348], ["O", 0.2264, 0.3831, 0.7], ["O", 0.2031, 0.0404, 0.917], ["O", 0.3383, 0.9736, 0.6897], ["O", 0.3905, 0.9407, 0.8613], ["O", 0.3457, 0.831, 0.9164], ["O", 0.671, 0.329, 0.6429], ["O", 0.9758, 0.3466, 0.8608], ["Ta", 0.3151, 0.6504, 0.9245], ["O", 0.2973, 0.147, 0.754], ["O", 0.5252, 0.6374, 0.8532], ["O", 0.5131, 0.5349, 0.9653], ["Ta", 0.4803, 0.1368, 0.6697], ["O", 0.1879, 0.8506, 0.9635], ["O", 0.979, 0.5114, 0.9631], ["Ta", 0.2996, 0.2746, 0.7184], ["Ta", 0.173, 0.7827, 0.6848], ["O", 0.3123, 0.3441, 0.9094], ["O", 0.4844, 0.6166, 0.6901], ["Ta", 0.6571, 0.6429, 0.6703], ["O", 0.3414, 0.6709, 0.6388], ["O", 0.1287, 0.8336, 0.7268], ["O", 0.8386, 0.3703, 0.9066], ["O", 0.5353, 0.3802, 0.8664], ["O", 0.4768, 0.3309, 0.8116], ["O", 0.4066, 0.7839, 0.8179], ["O", 0.1513, 0.5271, 0.9046], ["Sn", 0.8346, 0.9951, 0.6669], ["Ta", 0.0948, 0.9683, 0.7456], ["O", 0.2529, 0.5935, 0.754], ["Ta", 0.3381, 0.999, 0.9366], ["Ta", 0.0868, 0.3104, 0.8362], ["O", 0.6798, 0.8401, 0.9644]]}, "structure_after_r2scan": {"lattice_angstrom": [[9.228, 5.328, 0.0], [-9.228, 5.328, 0.0], [0.0, 0.0, 45.278]], "sites_fractional": [["Si", 0.9969, 0.4988, 0.6043], ["Si", 0.1676, 0.8306, 0.6067], ["Si", 0.9992, 0.0016, 0.6075], ["Si", 0.17, 0.3383, 0.6058], ["Si", 0.3345, 0.6676, 0.6034], ["Si", 0.3359, 0.1653, 0.6055], ["Si", 0.4974, 0.5018, 0.6049], ["Si", 0.6671, 0.8323, 0.6046], ["Si", 0.5014, 0.001, 0.6043], ["Si", 0.667, 0.3331, 0.6052], ["Si", 0.8285, 0.6624, 0.6047], ["Si", 0.8325, 0.1643, 0.606], ["C", 0.1654, 0.6654, 0.5914], ["C", 0.3318, 0.9972, 0.5914], ["C", 0.1678, 0.1676, 0.5933], ["C", 0.3335, 0.5006, 0.5902], ["C", 0.5018, 0.8348, 0.5911], ["C", 0.5005, 0.335, 0.592], ["C", 0.665, 0.6659, 0.5908], ["C", 0.8337, 0.9993, 0.5915], ["C", 0.6682, 0.1678, 0.5912], ["C", 0.8316, 0.4989, 0.5906], ["C", 0.9998, 0.8328, 0.5937], ["C", 0.9997, 0.3322, 0.5922], ["Si", 0.1663, 0.6666, 0.5497], ["Si", 0.3326, 0.999, 0.5498], ["Si", 0.1666, 0.1667, 0.5505], ["Si", 0.3332, 0.4997, 0.5492], ["Si", 0.5006, 0.8338, 0.5494], ["Si", 0.5002, 0.3339, 0.5499], ["Si", 0.6662, 0.6664, 0.5494], ["Si", 0.8335, 0.9999, 0.5499], ["Si", 0.6672, 0.1671, 0.5497], ["Si", 0.8326, 0.4995, 0.5494], ["Si", 0.0002, 0.8335, 0.5506], ["Si", 0.9999, 0.3328, 0.55], ["C", 0.1667, 0.5, 0.5359], ["C", 0.3333, 0.8333, 0.5359], ["C", 0.1667, 1.0, 0.5359], ["C", 0.3333, 0.3333, 0.5359], ["C", 0.5, 0.6667, 0.5359], ["C", 0.5, 0.1667, 0.5359], ["C", 0.6667, 0.5, 0.5359], ["C", 0.8333, 0.8333, 0.5359], ["C", 0.6667, 1.0, 0.5359], ["C", 0.8333, 0.3333, 0.5359], ["C", 0.0, 0.6667, 0.5359], ["C", 0.0, 0.1667, 0.5359], ["Si", 0.1667, 0.5, 0.494], ["Si", 0.3333, 0.8333, 0.494], ["Si", 0.1667, 1.0, 0.494], ["Si", 0.3333, 0.3333, 0.494], ["Si", 0.5, 0.6667, 0.494], ["Si", 0.5, 0.1667, 0.494], ["Si", 0.6667, 0.5, 0.494], ["Si", 0.8333, 0.8333, 0.494], ["Si", 0.6667, 1.0, 0.494], ["Si", 0.8333, 0.3333, 0.494], ["Si", 0.0, 0.6667, 0.494], ["Si", 0.0, 0.1667, 0.494], ["C", 0.1667, 0.6667, 0.4801], ["C", 0.3333, 0.0, 0.4801], ["C", 0.1667, 0.1667, 0.4801], ["C", 0.3333, 0.5, 0.4801], ["C", 0.5, 0.8333, 0.4801], ["C", 0.5, 0.3333, 0.4801], ["C", 0.6667, 0.6667, 0.4801], ["C", 0.8333, 0.0, 0.4801], ["C", 0.6667, 0.1667, 0.4801], ["C", 0.8333, 0.5, 0.4801], ["C", 0.0, 0.8333, 0.4801], ["C", 0.0, 0.3333, 0.4801], ["Si", 0.1667, 0.6667, 0.4384], ["Si", 0.3333, 0.0, 0.4384], ["Si", 0.1667, 0.1667, 0.4384], ["Si", 0.3333, 0.5, 0.4384], ["Si", 0.5, 0.8333, 0.4384], ["Si", 0.5, 0.3333, 0.4384], ["Si", 0.6667, 0.6667, 0.4384], ["Si", 0.8333, 0.0, 0.4384], ["Si", 0.6667, 0.1667, 0.4384], ["Si", 0.8333, 0.5, 0.4384], ["Si", 0.0, 0.8333, 0.4384], ["Si", 0.0, 0.3333, 0.4384], ["C", 1.0, 0.5, 0.4246], ["C", 0.1667, 0.8333, 0.4246], ["C", 0.0, 0.0, 0.4246], ["C", 0.1667, 0.3333, 0.4246], ["C", 0.3333, 0.6667, 0.4246], ["C", 0.3333, 0.1667, 0.4246], ["C", 0.5, 0.5, 0.4246], ["C", 0.6667, 0.8333, 0.4246], ["C", 0.5, 1.0, 0.4246], ["C", 0.6667, 0.3333, 0.4246], ["C", 0.8333, 0.6667, 0.4246], ["C", 0.8333, 0.1667, 0.4246], ["Si", 1.0, 0.5, 0.3828], ["Si", 0.1667, 0.8333, 0.3828], ["Si", 0.0, 0.0, 0.3828], ["Si", 0.1667, 0.3333, 0.3828], ["Si", 0.3333, 0.6667, 0.3828], ["Si", 0.3333, 0.1667, 0.3828], ["Si", 0.5, 0.5, 0.3828], ["Si", 0.6667, 0.8333, 0.3828], ["Si", 0.5, 1.0, 0.3828], ["Si", 0.6667, 0.3333, 0.3828], ["Si", 0.8333, 0.6667, 0.3828], ["Si", 0.8333, 0.1667, 0.3828], ["C", 0.1667, 0.6667, 0.3689], ["C", 0.3333, 0.0, 0.3689], ["C", 0.1667, 0.1667, 0.3689], ["C", 0.3333, 0.5, 0.3689], ["C", 0.5, 0.8333, 0.3689], ["C", 0.5, 0.3333, 0.3689], ["C", 0.6667, 0.6667, 0.3689], ["C", 0.8333, 0.0, 0.3689], ["C", 0.6667, 0.1667, 0.3689], ["C", 0.8333, 0.5, 0.3689], ["C", 0.0, 0.8333, 0.3689], ["C", 0.0, 0.3333, 0.3689], ["H", 0.1667, 0.6667, 0.3453], ["H", 0.3333, 0.0, 0.3453], ["H", 0.1667, 0.1667, 0.3453], ["H", 0.3333, 0.5, 0.3453], ["H", 0.5, 0.8333, 0.3453], ["H", 0.5, 0.3333, 0.3453], ["H", 0.6667, 0.6667, 0.3453], ["H", 0.8333, 0.0, 0.3453], ["H", 0.6667, 0.1667, 0.3453], ["H", 0.8333, 0.5, 0.3453], ["H", 0.0, 0.8333, 0.3453], ["H", 0.0, 0.3333, 0.3453], ["Si", 0.9973, 0.5006, 0.9992], ["Si", 0.1689, 0.8333, 0.9994], ["Si", 0.9998, 0.0017, 0.9994], ["Si", 0.1686, 0.3308, 0.9996], ["Si", 0.3299, 0.6628, 0.0013], ["Si", 0.3318, 0.1644, 0.0003], ["Si", 0.5011, 0.5034, 0.0006], ["Si", 0.6682, 0.8338, 0.0008], ["Si", 0.4978, 0.0023, 0.0005], ["Si", 0.6685, 0.3343, 0.9993], ["Si", 0.8316, 0.6652, 0.0004], ["Si", 0.8311, 0.1628, 0.9998], ["C", 0.1647, 0.6653, 0.0137], ["C", 0.3319, 0.9998, 0.0148], ["C", 0.1664, 0.1651, 0.0142], ["C", 0.3326, 0.4983, 0.0142], ["C", 0.499, 0.833, 0.0129], ["C", 0.4999, 0.3334, 0.0126], ["C", 0.6677, 0.6679, 0.0147], ["C", 0.8335, 0.9993, 0.0144], ["C", 0.667, 0.1672, 0.0135], ["C", 0.8328, 0.5002, 0.0142], ["C", 0.0002, 0.8333, 0.0123], ["C", 0.0001, 0.333, 0.012], ["Si", 0.1658, 0.6663, 0.0554], ["Si", 0.3327, 0.9999, 0.0558], ["Si", 0.1664, 0.1661, 0.0556], ["Si", 0.3329, 0.4992, 0.0557], ["Si", 0.4999, 0.8333, 0.0554], ["Si", 0.5, 0.3332, 0.0551], ["Si", 0.6671, 0.667, 0.0559], ["Si", 0.8336, 0.9998, 0.0557], ["Si", 0.6668, 0.167, 0.0553], ["Si", 0.8332, 0.4999, 0.0556], ["Si", 0.0001, 0.8335, 0.055], ["Si", 0.0, 0.3333, 0.0548], ["C", 0.1667, 0.5, 0.0694], ["C", 0.3333, 0.8333, 0.0694], ["C", 0.1667, 1.0, 0.0694], ["C", 0.3333, 0.3333, 0.0694], ["C", 0.5, 0.6667, 0.0694], ["C", 0.5, 0.1667, 0.0694], ["C", 0.6667, 0.5, 0.0694], ["C", 0.8333, 0.8333, 0.0694], ["C", 0.6667, 1.0, 0.0694], ["C", 0.8333, 0.3333, 0.0694], ["C", 0.0, 0.6667, 0.0694], ["C", 0.0, 0.1667, 0.0694], ["Si", 0.1667, 0.5, 0.1112], ["Si", 0.3333, 0.8333, 0.1112], ["Si", 0.1667, 1.0, 0.1112], ["Si", 0.3333, 0.3333, 0.1112], ["Si", 0.5, 0.6667, 0.1112], ["Si", 0.5, 0.1667, 0.1112], ["Si", 0.6667, 0.5, 0.1112], ["Si", 0.8333, 0.8333, 0.1112], ["Si", 0.6667, 1.0, 0.1112], ["Si", 0.8333, 0.3333, 0.1112], ["Si", 0.0, 0.6667, 0.1112], ["Si", 0.0, 0.1667, 0.1112], ["C", 0.1667, 0.6667, 0.1251], ["C", 0.3333, 0.0, 0.1251], ["C", 0.1667, 0.1667, 0.1251], ["C", 0.3333, 0.5, 0.1251], ["C", 0.5, 0.8333, 0.1251], ["C", 0.5, 0.3333, 0.1251], ["C", 0.6667, 0.6667, 0.1251], ["C", 0.8333, 0.0, 0.1251], ["C", 0.6667, 0.1667, 0.1251], ["C", 0.8333, 0.5, 0.1251], ["C", 0.0, 0.8333, 0.1251], ["C", 0.0, 0.3333, 0.1251], ["Si", 0.1667, 0.6667, 0.1668], ["Si", 0.3333, 0.0, 0.1668], ["Si", 0.1667, 0.1667, 0.1668], ["Si", 0.3333, 0.5, 0.1668], ["Si", 0.5, 0.8333, 0.1668], ["Si", 0.5, 0.3333, 0.1668], ["Si", 0.6667, 0.6667, 0.1668], ["Si", 0.8333, 0.0, 0.1668], ["Si", 0.6667, 0.1667, 0.1668], ["Si", 0.8333, 0.5, 0.1668], ["Si", 0.0, 0.8333, 0.1668], ["Si", 0.0, 0.3333, 0.1668], ["C", 1.0, 0.5, 0.1806], ["C", 0.1667, 0.8333, 0.1806], ["C", 0.0, 0.0, 0.1806], ["C", 0.1667, 0.3333, 0.1806], ["C", 0.3333, 0.6667, 0.1806], ["C", 0.3333, 0.1667, 0.1806], ["C", 0.5, 0.5, 0.1806], ["C", 0.6667, 0.8333, 0.1806], ["C", 0.5, 1.0, 0.1806], ["C", 0.6667, 0.3333, 0.1806], ["C", 0.8333, 0.6667, 0.1806], ["C", 0.8333, 0.1667, 0.1806], ["Si", 1.0, 0.5, 0.2224], ["Si", 0.1667, 0.8333, 0.2224], ["Si", 0.0, 0.0, 0.2224], ["Si", 0.1667, 0.3333, 0.2224], ["Si", 0.3333, 0.6667, 0.2224], ["Si", 0.3333, 0.1667, 0.2224], ["Si", 0.5, 0.5, 0.2224], ["Si", 0.6667, 0.8333, 0.2224], ["Si", 0.5, 1.0, 0.2224], ["Si", 0.6667, 0.3333, 0.2224], ["Si", 0.8333, 0.6667, 0.2224], ["Si", 0.8333, 0.1667, 0.2224], ["C", 0.1667, 0.6667, 0.2364], ["C", 0.3333, 0.0, 0.2364], ["C", 0.1667, 0.1667, 0.2364], ["C", 0.3333, 0.5, 0.2364], ["C", 0.5, 0.8333, 0.2364], ["C", 0.5, 0.3333, 0.2364], ["C", 0.6667, 0.6667, 0.2364], ["C", 0.8333, 0.0, 0.2364], ["C", 0.6667, 0.1667, 0.2364], ["C", 0.8333, 0.5, 0.2364], ["C", 0.0, 0.8333, 0.2364], ["C", 0.0, 0.3333, 0.2364], ["H", 0.1667, 0.6667, 0.26], ["H", 0.3333, 0.0, 0.26], ["H", 0.1667, 0.1667, 0.26], ["H", 0.3333, 0.5, 0.26], ["H", 0.5, 0.8333, 0.26], ["H", 0.5, 0.3333, 0.26], ["H", 0.6667, 0.6667, 0.26], ["H", 0.8333, 0.0, 0.26], ["H", 0.6667, 0.1667, 0.26], ["H", 0.8333, 0.5, 0.26], ["H", 0.0, 0.8333, 0.26], ["H", 0.0, 0.3333, 0.26], ["O", 0.6464, 0.2088, 0.6931], ["O", 0.1251, 0.6855, 0.7949], ["O", 0.5175, 0.6274, 0.7894], ["O", 0.317, 0.6442, 0.965], ["Ta", 0.6026, 0.7865, 0.8245], ["O", 0.8494, 0.1516, 0.7558], ["Ta", 0.3126, 0.5261, 0.6686], ["Ta", 0.8254, 0.0086, 0.9346], ["O", 0.9012, 0.8904, 0.746], ["O", 0.0122, 0.0876, 0.8335], ["O", 0.7925, 0.8198, 0.6892], ["O", 0.6744, 0.8255, 0.6413], ["O", 0.1828, 0.3187, 0.9637], ["O", 0.0877, 0.942, 0.7868], ["O", 0.8223, 0.1387, 0.964], ["O", 0.7988, 0.6342, 0.6406], ["Ta", 0.1773, 0.1825, 0.9338], ["Ta", 0.9953, 0.5089, 0.8776], ["Ta", 0.7828, 0.2409, 0.7271], ["Ta", 0.4855, 0.161, 0.782], ["O", 0.7106, 0.9118, 0.7892], ["O", 0.0007, 0.1385, 0.9144], ["O", 0.7969, 0.8279, 0.9172], ["O", 0.5786, 0.7971, 0.7375], ["Ta", 0.258, 0.8019, 0.8271], ["O", 0.3743, 0.9854, 0.7995], ["Ta", 0.4379, 0.4574, 0.8764], ["Ta", 0.7663, 0.9495, 0.7495], ["O", 0.6775, 0.9989, 0.9111], ["O", 0.1519, 0.6289, 0.8526], ["Sn", 0.9821, 0.8929, 0.8244], ["O", 0.3579, 0.1616, 0.6408], ["O", 0.9041, 0.3779, 0.6958], ["Ta", 0.5562, 0.0162, 0.8809], ["Sn", 0.0745, 0.5094, 0.774], ["O", 0.4823, 0.6191, 0.9112], ["O", 0.1909, 0.3705, 0.6417], ["O", 0.0857, 0.3662, 0.8], ["O", 0.6719, 0.2248, 0.8041], ["O", 0.8159, 0.6537, 0.9636], ["O", 0.9764, 0.6584, 0.6845], ["O", 0.3198, 0.1496, 0.9634], ["O", 0.1193, 0.1065, 0.7197], ["O", 0.4805, 0.099, 0.9088], ["Ta", 0.6664, 0.6554, 0.9372], ["O", 0.2729, 0.3689, 0.8515], ["O", 0.5106, 0.0145, 0.6404], ["O", 0.7858, 0.0612, 0.7069], ["O", 0.6398, 0.9279, 0.8527], ["O", 0.4912, 0.5197, 0.6416], ["Ta", 0.8386, 0.4684, 0.6704], ["O", 0.9996, 0.0177, 0.9631], ["O", 0.9708, 0.624, 0.9056], ["O", 0.8278, 0.1543, 0.6422], ["O", 0.7785, 0.7632, 0.8281], ["O", 0.6818, 0.5155, 0.9159], ["O", 0.9752, 0.4959, 0.64], ["O", 0.8982, 0.4172, 0.751], ["Ta", 0.6601, 0.3331, 0.8357], ["O", 0.9914, 0.0065, 0.6436], ["Ta", 0.4499, 0.6093, 0.7528], ["O", 0.4228, 0.2573, 0.6924], ["O", 0.6058, 0.1791, 0.7483], ["O", 0.2321, 0.6364, 0.6889], ["O", 0.6492, 0.1932, 0.8614], ["O", 0.1301, 0.8685, 0.8427], ["O", 0.6863, 0.3468, 0.9633], ["O", 0.4467, 0.4355, 0.7433], ["O", 0.1762, 0.8203, 0.6432], ["O", 0.4835, 0.0112, 0.965], ["O", 0.8466, 0.4804, 0.8469], ["O", 0.6961, 0.5107, 0.6901], ["Ta", 0.8325, 0.4736, 0.9348], ["O", 0.2382, 0.3807, 0.7002], ["O", 0.197, 0.0272, 0.9176], ["O", 0.35, 0.9681, 0.6894], ["O", 0.3849, 0.9116, 0.8601], ["O", 0.3532, 0.8242, 0.9161], ["O", 0.6705, 0.3305, 0.6421], ["O", 0.9788, 0.3212, 0.8618], ["Ta", 0.3219, 0.6423, 0.9245], ["O", 0.3199, 0.1387, 0.7535], ["O", 0.5203, 0.6242, 0.8533], ["O", 0.5156, 0.5298, 0.965], ["Ta", 0.4826, 0.1333, 0.6684], ["O", 0.187, 0.841, 0.9636], ["O", 0.9831, 0.5064, 0.9631], ["Ta", 0.3122, 0.2745, 0.7195], ["Ta", 0.179, 0.7766, 0.6842], ["O", 0.3139, 0.3292, 0.909], ["O", 0.4909, 0.6157, 0.6913], ["Ta", 0.6648, 0.6473, 0.6707], ["O", 0.3421, 0.6679, 0.6391], ["O", 0.1399, 0.831, 0.7254], ["O", 0.8446, 0.3542, 0.9078], ["O", 0.5395, 0.3729, 0.8637], ["O", 0.498, 0.3076, 0.8073], ["O", 0.4118, 0.7627, 0.8171], ["O", 0.1586, 0.5152, 0.905], ["Sn", 0.8279, 1.0, 0.6668], ["Ta", 0.1121, 0.9641, 0.7463], ["O", 0.259, 0.5683, 0.7532], ["Ta", 0.3351, 0.9889, 0.9371], ["Ta", 0.0856, 0.284, 0.8361], ["O", 0.6822, 0.8338, 0.9642]]}, "definitions": "The barrier for holes is the channel's valence edge less the insulator's, and that for electrons is the insulator's conduction edge less the channel's. By our own rule, the glass's valence edge passes over one filled level for every 20 anions, which in oxides usually puts it 0.2 to 0.7 eV under the highest, and with nitrogen can put it further. Its conduction edge passes over up to as many empty levels that are spread over fewer than ten atoms.", "run_times": ["r²SCAN and HSE06 on the channel's crystal (8 atoms): 8 s on 16 vCPUs (Intel Xeon).", "melt, quench and vibrations of the glass with PET-MAD, 6 runs (100 atoms): 911 to 2,819 s each on 4 vCPUs (AMD EPYC, Intel Xeon).", "r²SCAN relaxation of the glass in the DFT code, 6 runs (100 atoms): 251 to 577 s each on 16 vCPUs (Intel Xeon).", "levels of the glass in the DFT code, once with HSE06 and twice with dielectric-dependent PBE0, 6 runs (100 atoms): 369 to 763 s each on 16 vCPUs (Intel Xeon).", "melt and quench of the insulator on the channel with PET-MAD, 10 runs (273 atoms): 1,019 to 1,316 s each on 16 vCPUs (AMD EPYC).", "r²SCAN relaxation of the stack in the DFT code, 10 runs (369 atoms): 295 to 936 s each on 16 vCPUs (Intel Xeon)."]}